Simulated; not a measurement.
{"formula": "CaSnS2", "space_group": "P2_1/m", "property": "lattice thermal conductivity", "of": {"temperature_K": 300}, "method": {"name": "the phonons' Boltzmann equation with three-phonon, four-phonon and isotope scattering, and wave-like tunnelling between branches, on forces from r²SCAN+rVV10", "program": "The DFT code, phono3py 4.13 and FourPhonon 1.3, with our own scripts for the force constants", "known_error": "In our test of r²SCAN+rVV10 near 300 K on 14 crystals of layers or chains, and none of molecules, it was typically a factor of 1.4 from the measured value, and mostly too high."}, "notes": ["The crystal is taken as perfectly ordered, and any mixing of its elements on one kind of site, as in a solid solution, would usually lower the conductivity, and greatly if their masses differ widely.", "The conductivity is a mean over directions, for the perfect lattice as it is at 0 K, whether or not that survives to this temperature.", "The force constants were fitted to the forces in 178 randomly displaced supercells, with Born charges found by perturbation theory with r²SCAN.", "Across weak bonds the value is the least sure: in three layered crystals, other random supercells moved it by 11 to 24%, and the ratio of the best direction to the worst by up to 37%.", "The strongest bonds set the cubic forces' share, which says little of a loosely held atom.", "The carriers' medians are weighted by the heat that each mode carries, and that of the free path needn't be the product of the other two. These medians follow whichever modes still carry the heat, so more scattering can raise them.", "The carriers' speed along a direction is only its part that way, and the figures that name no direction are of the mean.", "Branches are counted from the lowest at each wavevector.", "The phonons' mesh has 1,275 wavevectors, and a listed mode's share of the heat is that of all its equivalent wavevectors together. The modes nearest Γ also stand for the longer waves that the mesh misses, so their shares, and those of the lowest frequencies, depend on the mesh. The four-phonon rates are sampled at random, so the lifetime and share of a mode that is scattered mostly that way can be far off.", "Tunnelling between branches is in the conductivity, and is left out of the shares of the heat and of the medians.", "An element's sites are numbered in the order in which the structure lists them.", "Wavevectors q are in the reciprocal axes of the conventional cell.", "The values leave out spin–orbit coupling."], "caution": "Some of these results are doubtful; see the notes after them.", "values": {"conductivity_W_per_m_K": 2.0, "conductivity_by_axis_W_per_m_K": {"a": 2.2, "b": 2.8, "c": 1.2}, "isotopically_pure_conductivity_W_per_m_K": 2.1, "conductivity_in_100_nm_grains_W_per_m_K": 1.7, "conductivity_by_axis_within_one_100_nm_grain_W_per_m_K": {"a": 1.9, "b": 2.5, "c": 0.91}, "frequency_below_which_heat_is_carried_in_100_nm_grains_cm-1": {"50%": 106, "90%": 216}, "percent_of_heat_by_the_lowest_three_branches_in_100_nm_grains": 27, "lattice_thermal_diffusivity_mm2_per_s": 1.2, "isochoric_heat_capacity_MJ_per_m3_K": 1.65, "heat_carriers": {"median_free_path_nm": 5.8, "median_speed_km_per_s": 2.1, "median_lifetime_ps": 3.1, "percent_of_heat_capacity_that_carries_half_the_heat": 5.4}, "heat_carriers_along_the_best_direction": {"median_speed_km_per_s": 1.7, "median_lifetime_ps": 2.9, "percent_of_heat_capacity_that_carries_half_the_heat": 3.8}, "heat_carriers_along_the_worst_direction": {"median_speed_km_per_s": 1.7, "median_lifetime_ps": 10, "percent_of_heat_capacity_that_carries_half_the_heat": 0.2}, "frequency_below_which_heat_is_carried_cm-1": {"50%": 84, "90%": 213}, "percent_of_heat_by_frequency_cm-1": {"0 to 25": 18, "25 to 50": 14, "50 to 75": 12, "75 to 100": 11, "100 to 125": 10, "125 to 150": 9, "150 to 175": 5, "175 to 200": 7, "200 to 225": 7, "225 to 250": 2, "over 250": 4}, "percent_of_heat_by_branch": {"1": 13, "2": 12, "3": 12, "4": 6, "5": 5, "6": 4, "7 to 24": 48}, "modes_that_carry_the_most_heat": [{"branch": 1, "at": "q = (1/15, 0, 0)", "equivalent_wavevectors": 2, "frequency_cm-1": 12, "speed_km_per_s": 2.3, "lifetime_ps": 91, "percent_of_heat": 1.7}, {"branch": 2, "at": "q = (0, 0, 1/5)", "equivalent_wavevectors": 2, "frequency_cm-1": 15, "speed_km_per_s": 2.4, "lifetime_ps": 76, "percent_of_heat": 1.7}, {"branch": 1, "at": "q = (0, 0, 1/5)", "equivalent_wavevectors": 2, "frequency_cm-1": 14, "speed_km_per_s": 2.4, "lifetime_ps": 71, "percent_of_heat": 1.6}, {"branch": 3, "at": "q = (0, 0, 1/5)", "equivalent_wavevectors": 2, "frequency_cm-1": 28, "speed_km_per_s": 4.4, "lifetime_ps": 20, "percent_of_heat": 1.5}, {"branch": 1, "at": "q = (0, 1/17, 0)", "equivalent_wavevectors": 2, "frequency_cm-1": 10, "speed_km_per_s": 2.2, "lifetime_ps": 100, "percent_of_heat": 1.4}, {"branch": 2, "at": "q = (1/15, 1/17, 0)", "equivalent_wavevectors": 4, "frequency_cm-1": 17, "speed_km_per_s": 2.3, "lifetime_ps": 41, "percent_of_heat": 1.3}, {"branch": 1, "at": "q = (1/15, 1/17, 0)", "equivalent_wavevectors": 4, "frequency_cm-1": 16, "speed_km_per_s": 2.1, "lifetime_ps": 49, "percent_of_heat": 1.3}, {"branch": 3, "at": "q = (0, 1/17, 1/5)", "equivalent_wavevectors": 4, "frequency_cm-1": 34, "speed_km_per_s": 4.0, "lifetime_ps": 11, "percent_of_heat": 1.1}], "heat_capacity_weighted_anharmonic_linewidth_percent_of_frequency": 4.6, "cubic_forces_at_classical_thermal_displacements_percent_of_harmonic": 22, "four_phonon_percent_of_heat_carrying_phonons_scattering": 17, "tunnelling_percent_of_conductivity": 11}, "structure": {"cell": {"a": 4.143, "b": 4.018, "c": 11.428, "beta": 95.87}, "sites": [["Ca", "2e", 0.2125, 0.25, 0.3777], ["Sn", "2e", 0.3073, 0.25, 0.8788], ["S", "2e", 0.1053, 0.25, 0.1388], ["S", "2e", 0.2886, 0.25, 0.6279]], "relaxed_in": "r²SCAN+rVV10", "starting_structure": "a calculated one from the Open Quantum Materials Database"}, "ground_state": {"method": "r²SCAN+rVV10", "program": "dft", "energy_above_hull_meV_per_atom": 51, "magnetic_order": "none"}, "notes_on_the_results": {"notes": ["The conductivity would be 27% higher without four-phonon scattering, and 1% lower in the relaxation-time approximation.", "Our own correction for the longest sound waves, which phono3py's mesh samples poorly, gives 7% of the conductivity.", "The grains' walls are taken to scatter every phonon. The conductivity in grains includes 0.22 W/(m K) of tunnelling, which was calculated again with the walls' scattering added to the modes' widths. The values by axis within one grain include tunnelling.", "Tunnelling isn't calculated again for the mean values without four-phonon scattering and with one isotope of each element, but is held at 0.22 W/(m K).", "By the fitted force constants, the lowest optical mode at Γ is 48 cm⁻¹, moving the atoms mostly along b, with 81% of its kinetic energy on Sn and 17% on S (14% on S1); and the lowest mode of the waves that double the cell, at q = (0, 0, 1/2), is 32 cm⁻¹, moving the atoms mostly along b, with 49% of its kinetic energy on Sn, 28% on S (17% on S2 and 10% on S1) and 23% on Ca. Under 40 cm⁻¹ the fit can be off by tens of cm⁻¹, and can hide a weak instability. A mode can be low because its atoms are heavy, so these shares needn't show which atom is held most loosely.", "At 300 K its phonons are strongly damped. Heat then also shifts their frequencies, which is left out, and can change the value by a third or more.", "A separate calculation of its harmonic spectrum, by frozen waves, found no imaginary mode at its own wavevectors.", "The remaining notes are on the crystal's structure and ground state.", "Another structure of this formula, one built by analogy with a form of BaSnS₂, in space group P2_1/c, lies 9 meV per atom below the crystal.", "At its size, the gap in r²SCAN+rVV10 is typically 20 to 40% too narrow, by our tests, and can be under half the real one."]}, "run_times": {"this_property": ["Drawing of randomly displaced supercells: 1 s on 4 vCPUs (AMD EPYC).", "r²SCAN+rVV10 single point, 180 runs: from 6 s (24 atoms, 24 k-points) to 22 s (40 atoms, 24 k-points) on 16 vCPUs, summing to 37 min.", "r²SCAN+rVV10 single point, 2 runs (24 atoms, 12 k-points): 16 s each on 4 vCPUs (AMD EPYC).", "r²SCAN DFPT permittivity and Born charges with their ground state (8 atoms, 196 k-points, further k-points of its own for the field's response): 36 s on 16 vCPUs (AMD EPYC).", "phono3py and FourPhonon, phonon Boltzmann transport with three-phonon scattering and randomly sampled four-phonon processes, after a fit of force constants to given forces (8 atoms, 1,275 three-phonon q-points): 3.5 min on 16 vCPUs (AMD EPYC).", "Together these used 11 vCPU-hours."]}}